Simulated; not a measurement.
{"formula": "(NH4)4(HTeOF3)(HTeSO5F3)(SO4)", "space_group": "P1", "property": "refractive index and optical absorption", "method": {"name": "r²SCAN+rVV10 by independent particles, moved to HSE06's gap, without excitons, local fields, phonons or spin–orbit coupling", "program": "dft", "known_error": "In our tests on three crystals of molecules or rare-gas atoms the refractive index was 6 to 9% too high, partly because their relaxed cells are denser than the measured ones."}, "notes": ["If p, d or f levels of Te form a band edge, spin–orbit coupling mixes them, which can brighten a weak or forbidden transition, though not one that parity forbids, and can shrink the spread between polarisations.", "The onsets rest on HSE06's gap, which is too narrow in such crystals, and leave out excitons, which lower a real edge and so take back much of that error, or reverse it. In our two tests, that gap lay 0.3 and 0.4 eV above the measured edge of absorption.", "Coordinates of k are in the reciprocal axes of the conventional cell.", "The remaining notes are on the crystal's structure and ground state.", "In a crystal of molecules, the gap in r²SCAN+rVV10 was typically 35 to 45% narrower than by G₀W₀ in our tests.", "With spin–orbit coupling a gap in r²SCAN+rVV10 is usually too narrow, so it needn't be nearer the real one than the gap without."], "caution": "Some of these results are doubtful; see the notes after them.", "structure": {"cell": {"a": 6.918, "b": 7.445, "c": 8.442, "alpha": 78.51, "beta": 89.6, "gamma": 73.55}, "sites": [["N", "1a", 0, 0, 0], ["N", "1a", 0.0538, 0.9603, 0.4811], ["N", "1a", 0.5386, 0.5809, 0.5087], ["N", "1a", 0.6059, 0.5425, 0.0115], ["H", "1a", 0.0036, 0.0617, 0.5496], ["H", "1a", 0.1119, 0.8913, 0.0681], ["H", "1a", 0.078, 0.8241, 0.5486], ["H", "1a", 0.0526, 0.1148, 0.9521], ["H", "1a", 0.1369, 0.4602, 0.9724], ["H", "1a", 0.186, 0.9752, 0.4317], ["H", "1a", 0.4032, 0.574, 0.5564], ["H", "1a", 0.49, 0.6498, 0.9467], ["H", "1a", 0.5189, 0.7105, 0.4314], ["H", "1a", 0.5527, 0.431, 0.0685], ["H", "1a", 0.5905, 0.4674, 0.4527], ["H", "1a", 0.6421, 0.5673, 0.6011], ["H", "1a", 0.6707, 0.5934, 0.0952], ["H", "1a", 0.7112, 0.4995, 0.9295], ["H", "1a", 0.7852, 0.7782, 0.7432], ["H", "1a", 0.9441, -0.0481, 0.9095], ["H", "1a", 0.8855, 0.0399, 0.0762], ["H", "1a", 0.9456, 0.9833, 0.3897], ["Te", "1a", 0.1227, 0.466, 0.2585], ["Te", "1a", 0.4934, 0.0675, 0.7419], ["S", "1a", 0.033, 0.4314, 0.6906], ["S", "1a", 0.5543, 0.1201, 0.3209], ["O", "1a", -0.0082, 0.3098, 0.5862], ["O", "1a", 0.1476, 0.5583, 0.6062], ["O", "1a", 0.1508, 0.309, 0.8412], ["O", "1a", 0.1184, 0.5645, 0.0329], ["O", "1a", 0.427, 0.2765, 0.1879], ["O", "1a", 0.4381, 0.9871, 0.3868], ["O", "1a", 0.5992, 0.2126, 0.4515], ["O", "1a", 0.7394, 0.0252, 0.2515], ["O", "1a", 0.7663, 0.9143, 0.7502], ["O", "1a", 0.8388, 0.5513, 0.7401], ["F", "1a", -0.0028, 0.2805, 0.1959], ["F", "1a", 0.2142, 0.7033, 0.2568], ["F", "1a", 0.4136, 0.824, 0.7423], ["F", "1a", 0.4759, 0.9821, 0.9672], ["F", "1a", 0.6161, 0.2487, 0.8084], ["F", "1a", 0.8458, 0.6253, 0.2564]], "relaxed_in": "r²SCAN+rVV10", "starting_structure": "a calculated one from the Materials Project"}, "values": {"refractive_index_at_long_wavelengths": 1.59, "electronic_permittivity": 2.54, "refractive_index_at_589_nm": 1.61, "refractive_index_at_589_nm_by_polarisation": {"at 35° from c": 1.58, "at 25° from b": 1.62, "at 51° from a": 1.64}, "birefringence_at_long_wavelengths": 0.053, "birefringence_at_589_nm": 0.06, "abbe_number": 52, "onset_of_direct_absorption_at_1_per_μm_eV": 6.15, "onset_above_band_gap_eV": 0.0, "onset_of_direct_absorption_at_10_per_μm_eV": 6.21, "direct_absorption_at_589_nm_per_μm": 0, "efficiency_of_an_ideal_solar_cell_0.5_μm_thick_by_direct_absorption_percent": 0.0}, "ground_state": {"method": "r²SCAN+rVV10", "program": "dft", "energy_above_hull_meV_per_atom": 0, "magnetic_order": "none"}, "notes_on_the_results": {"notes": ["Every transition is moved up by 1.08 eV, which makes the least direct gap 6.15 eV, as in HSE06. That is also its band gap, to within 0.02 eV.", "The transition across r²SCAN+rVV10's least direct gap, at a point near k = (−0.21, 0.27, 0.47), is weak: its Kane energy 2|p|²/m is 0.53 eV, as a mean over polarisations. The first transition at that point whose mean Kane energy is 1 eV or more lies 0.89 eV higher. But absorption is strong just above that gap, so the transition across the least direct gap doesn't describe the edge.", "Some polarisation reaches 1 per μm at 6.15 eV, and at 6.96 eV all of them do, a spread of 0.81 eV. The first polarisation lies at 41° from c and the last at 33° from c, 66° apart.", "Up to 13 eV, the mean ε₂, smoothed by 0.1 eV, has 5 peaks, of which the lowest in energy and the most prominent are 1.9 at 7.2 eV, 1.9 at 8.1 eV, 1.8 at 9.5 eV and 2.1 at 11.0 eV.", "Spin–orbit coupling, which is left out, narrows the least direct gap by 0.11 eV, and may move the onsets by as much."]}, "run_times": {"this_property": ["HSE06 single point with band energies (42 atoms, 18 k-points, bands at 8 k-points): 46 s on 16 vCPUs (AMD EPYC).", "r²SCAN+rVV10 single point with independent-particle optics (42 atoms, 48 k-points, 192 bands, k·p interpolation between the k-points): 53 s on 16 vCPUs (AMD EPYC).", "r²SCAN+rVV10 single point with independent-particle optics (42 atoms, 48 k-points, 1 k-point for the optics, 68 empty bands): 43 s on 16 vCPUs (AMD EPYC).", "Together these used 38 vCPU-minutes."]}}